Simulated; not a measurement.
{"formula": "Ca4PdAg", "space_group": "P4/mcc", "property": "orbital make-up of the electronic states", "method": {"name": "r²SCAN, with Löwdin's projections of the states", "program": "our DFT code", "known_error": "In our tests on 61 crystals, our DFT code and VASP agreed within 0.05 eV on a centre and 1 point on a share nine times in ten, but another choice of orbitals often changes a share by 10 to 60% of itself, and typically moves a centre by 0.1 eV, or by 0.3 for an early metal's d and 0.7 for a metal's p."}, "notes": ["Our DFT code projects the states on free atoms' orbitals, made orthogonal by Löwdin's method, and our own script averages over energy, so counts and shares are approximate.", "A shell's centre is the mean energy of the middle 80% of its filled states, over all its element's atoms, and its marks are the means around their 10% and 90% points. Its count includes its share of the bonds, so a formally empty shell has one too.", "Energies are from the Fermi level, and states are counted down to −12 eV. A shell may have gaps between its marks, so its centre is a mean and needn't be a level. Weight in a distant band can pull a mark far out, and the centre too.", "Densities of states are of both spins, and are converged to about 5%, except beside narrow peaks and in dips. Those at the Fermi level are averaged over about 0.1 eV, so beside a steep edge they take in its tail.", "The empty d shell of Ca is projected on for the shares, and not for the counts.", "The d shell of Ca is wide enough to take in part of the neighbours' states, so its weight at the Fermi level can be too high."], "caution": "Some of these results are doubtful; see the notes after them.", "structure": {"cell": {"a": 7.299, "c": 6.613}, "sites": [["Ca", "8m", 0.1709, 0.3103, 0], ["Pd", "2a", 0, 0, 0.25], ["Ag", "2c", 0.5, 0.5, 0.25]], "relaxed_in": "r²SCAN", "starting_structure": "a calculated one from the Alexandria database"}, "values": {"filled_shells": {"Pd 4d": {"electrons_per_atom": 9.7, "centre_eV": -2.97, "lower_mark_eV": -3.3, "upper_mark_eV": -2.4}, "Ag 4d": {"electrons_per_atom": 9.9, "centre_eV": -5.08, "lower_mark_eV": -5.3, "upper_mark_eV": -4.8}}, "states_at_the_fermi_level_per_eV_per_atom": 0.63, "mean_states_per_eV_per_atom_in_ranges_from_the_fermi_level": {"−1.5 to 0 eV": 0.48, "−0.3 to 0 eV": 0.68, "0 to 0.3 eV": 0.67, "0 to 1.5 eV": 0.99}, "shares_at_the_fermi_level_percent": {"Ca 3d": 53, "Pd 4d": 4, "Ag 4d": 1, "the rest": 43}, "states_at_the_fermi_level_per_eV_per_atom_of_its_element": {"Ca 3d": 0.5, "Pd 4d": 0.13, "Ag 4d": 0.024}}, "ground_state": {"method": "r²SCAN", "program": "our DFT code", "energy_above_hull_meV_per_atom": 33, "magnetic_order": "none"}, "notes_on_the_results": {"notes": ["Within 1.5 eV of the Fermi level the density of states, per eV and atom and averaged over about 0.1 eV, is highest (1.34) at +1.20 eV. Within 1.5 eV of the Fermi level it is lowest (0.31) at −0.45 eV.", "The rest of the states lies in shells that aren't named, such as most elements' outer s, or in no orbital, as between the atoms. At the Fermi level it is so large that the named shells are a poor description. Most metals' empty p shells aren't projected on, so their neighbours' counts and shares take in part of that weight."]}, "run_times": {"this_property": ["Our DFT code, r²SCAN single point with density of states, 2 runs (12 atoms, 150 k-points, 810-point k-mesh for the density of states): 19 to 26 s each on 16 vCPUs (AMD EPYC).", "Of these, the runs added for the analysis of the shells (methods run: r²SCAN) used 5.1 vCPU-minutes.", "Of these, the runs added for the analysis of the Fermi level (methods run: r²SCAN) used 6.9 vCPU-minutes.", "A calculation may also rest on runs that weren't added for it."]}}